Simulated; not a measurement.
{"material": "amorphous P₉Te₆₅Se₂₆", "family": "selector and phase-change alloys", "design": {"base": "Te", "second": "Se", "second_percent": 26, "third": "P", "third_percent": 9, "fourth": null, "fourth_percent": 0}, "nominal_atomic_percent": {"P": 9.0, "Se": 26.0, "Te": 65.0}, "method": "A learned potential (a NEP) cooled 6 melts of about 100 atoms (starting temperature 1200 K) at 0.7 K/ps, under 0.3 GPa, and another, PET-MAD, annealed them. r²SCAN+rVV10 then relaxed each glass's atoms and volume at 0 K. The melts were cooled under a load, which was chosen to bring six trial glasses near their measured densities. So fast a quench leaves more disorder than a real glass has, and the composition may really crystallise or unmix. VASP then calculated the cells in r²SCAN+rVV10 at one k-point, without spin. A cell counts as relaxed if no force is over 0.15 eV/Å. A learned potential proposes how the ions follow a strain or a field, and directions in which it slides are pinned. That can leave one cell's modulus a fifth too high. The moduli are Voigt's averages, an upper bound. Neighbours are counted within 0.4 Å of the sum of their covalent radii but not across four-membered rings, and their means are over the atoms. The mean bond length averages each kind of bond's median. The formation energy is from the elements' crystals and molecules, whose runs had their own cutoff and k-meshes, with no correction. The electrons' responses are plain r²SCAN's. The spectrum is of independent electrons on a finer mesh, with the empty bands raised by HSE06's shift. Tauc's line is fitted where α is 100,000 to 400,000 per cm. The index is at 1550 nm, from that spectrum alone. The index leaves out the defects' absorption, below the Tauc gap or under 0.25 eV in r²SCAN. A nearly gapless cell's index can be a fifth from the others'.", "check_against_measurements": {"summary": "Against measurements on chalcogenide films and glasses, this method's mean error, and its root-mean-square error in a change, were: density 3% low and 4% (32 cases, and 1 with no value); Young's modulus 14% low and 20% (32 cases); index 7% high and 11% (18 cases); dielectric constant κ 4% high and 24% (8 cases, and 2 with no value); Tauc gap 22% low and 29% (27 cases). Over amorphous materials of all sorts, they were 1% high and 2% for 50 bond lengths, and 1% high and 13% for 53 coordination numbers. Between like materials the Tauc gap did no better than predicting no change. There were too few cases to judge dielectric constant κ. No formation energy or thermal conductivity was compared.", "properties": {"density": {"bar": "met", "least_change_taken_as_resolved": "10%"}, "Young's modulus": {"bar": "missed, with an error in a change of 20%, against a bar of 13% and 44% for predicting no change", "least_change_taken_as_resolved": "22%"}, "refractive index": {"bar": "missed, with an error in a change of 11%, against a bar of 3.5% and 22% for predicting no change", "least_change_taken_as_resolved": "13%"}, "mean bond length": {"bar": "missed, with an error in a change of 2.7% among films, against a bar of 2% and 22% for predicting no change", "least_change_taken_as_resolved": "4%"}, "mean coordination number": {"bar": "missed, with an error in a change of 13% (15% among films), against a bar of 10% and 69% for predicting no change", "least_change_taken_as_resolved": "17%"}}, "failed": {"Tauc gap, between like materials": "an error in a change of 29%, against a bar of 9% and 24% for predicting no change"}}, "remarks": ["Tauc's line is fitted to the cells' mean r²SCAN spectrum of independent electrons, raised by that much, where α is 100,000 to 400,000 cm⁻¹."], "density_g_per_cm3": {"mean": 5.195, "standard_error": 0.027, "cells": 5}, "youngs_modulus_gpa": {"mean": 18.164, "standard_error": 0.585, "cells": 4}, "refractive_index": {"mean": 4.424, "standard_error": 0.087, "cells": 3}, "tauc_gap_ev": {"mean": 0.589, "standard_error": 0.071, "cells": 3}, "mean_coordination": {"mean": 2.243, "standard_error": 0.028, "cells": 5}, "mean_bond_length_angstrom": {"mean": 2.657, "standard_error": 0.006, "cells": 5}, "formation_energy_ev_per_atom": {"mean": 0.1, "standard_error": 0.004, "cells": 5}, "reuss_lower_bound_on_youngs_modulus_gpa": 16.88, "neighbours": {"P": {"P": {"number": 0.391, "median_distance_angstrom": 2.235}, "Se": {"number": 2.565, "median_distance_angstrom": 2.282}, "Te": {"number": 0.261, "median_distance_angstrom": 2.545}}, "Se": {"P": {"number": 0.908, "median_distance_angstrom": 2.282}, "Se": {"number": 0.062, "median_distance_angstrom": 2.412}, "Te": {"number": 0.9, "median_distance_angstrom": 2.633}}, "Te": {"P": {"number": 0.037, "median_distance_angstrom": 2.545}, "Se": {"number": 0.359, "median_distance_angstrom": 2.633}, "Te": {"number": 1.859, "median_distance_angstrom": 2.833}}}, "spectrum": {"note": "Near and below the gap it includes the defect states that so fast a quench leaves.", "photon_energy_ev": [0.1, 0.6, 1.1, 1.6, 2.1, 2.6, 3.1, 3.6], "epsilon_2": [0.0, 7.159, 8.065, 13.438, 17.323, 17.654, 15.217, 11.616]}, "notes_on_the_results": {"remarks": ["Cell 1 gave no relaxation. The relaxation stalled.", "Cell 2 gave no response to a field. Its gap in r²SCAN is under 0.25 eV, which is too narrow for a finite field.", "Cell 3 gave no response to a field. Its gap in r²SCAN is under 0.25 eV, which is too narrow for a finite field.", "Cell 5 gave no elastic constants. The learned potential, which proposes the ions' moves, kept sliding into other minima.", "HSE06's highest filled and lowest empty levels at Γ, which may be a defect's, lie 0.37, 0.41, 0.59 eV apart in the cells. It puts the six levels on each side of the gap 0.29 eV further apart, on average, than r²SCAN does.", "The cells' own indices are 4.587, 4.419, 4.276, and those cells' mean density is 5.207 g/cm³.", "These cells' mean spectrum absorbs at the index's wavelength (α is about 70,000 cm⁻¹), so that figure is the real part."]}, "run_times": ["melt and quench on a learned NEP in LAMMPS, and an anneal on PET-MAD-S 1.6, 6 runs (98 to 102 atoms): 818 to 1,886 s each on 4 vCPUs (AMD EPYC).", "r²SCAN+rVV10 relaxation in VASP, 6 runs (98 to 102 atoms): 1,033 to 2,564 s each on 16 vCPUs (AMD EPYC, Intel Xeon).", "r²SCAN response to a field in VASP, with no result, 2 runs: 68 to 95 s each on 16 vCPUs (AMD EPYC, Intel Xeon).", "r²SCAN+rVV10 elastic constants in VASP, 4 runs (98 to 102 atoms): 1,258 to 2,364 s each on 16 vCPUs (AMD EPYC, Intel Xeon).", "HSE06 levels in VASP, 3 runs (98 to 102 atoms): 229 to 342 s each on 16 vCPUs (AMD EPYC, Intel Xeon).", "r²SCAN optical spectrum in VASP, 3 runs (98 to 102 atoms): 645 to 779 s each on 16 vCPUs (AMD EPYC).", "r²SCAN response to a field in VASP (102 atoms): 5,766 s on 16 vCPUs (AMD EPYC).", "r²SCAN+rVV10 force constants in VASP (102 atoms): 844 s on 16 vCPUs (Intel Xeon).", "r²SCAN+rVV10 elastic constants in VASP, with no result: 359 s on 16 vCPUs (Intel Xeon)."]}